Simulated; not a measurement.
{"formula": "C6H7BrClN", "space_group": "Pca2_1", "property": "electric field gradients and quadrupole couplings", "method": {"name": "r²SCAN+rVV10", "program": "dft", "known_error": "In our tests on 74 crystals, 83 quadrupole couplings of various elements lay typically 10% from the measured ones, and within 25% four times in five, though small ones can be far off."}, "notes": ["The gradients are for atoms at rest. Vzz is the tensor's principal value of largest size. A coupling is the size of eQVzz/h, for the isotope's tabulated quadrupole moment Q (Stone, IAEA, INDC(NDS)-0833, 2021). A site's number counts its element's sites in the structure's order.", "Our tests had no ²H, and no ¹⁴N in a molecule. Where water or a CH₃, NH₃ or NH₄ group turns, a measured coupling is an average, and can be far smaller.", "The remaining notes are on the crystal's structure and ground state.", "In a crystal of molecules, the gap in r²SCAN+rVV10 was typically 35 to 45% narrower than by G₀W₀ in our tests."], "structure": {"cell": {"a": 16.077, "b": 5.64, "c": 8.061}, "sites": [["C", "4a", 0.1659, 0.1704, 0], ["C", "4a", 0.1648, 0.2365, 0.4643], ["C", "4a", 0.1944, 0.369, 0.9164], ["C", "4a", 0.1958, 0.0401, 0.5475], ["C", "4a", 0.2192, 0.0021, 0.066], ["C", "4a", 0.2205, 0.3999, 0.3986], ["H", "4a", 0.0443, 0.1735, 0.9127], ["H", "4a", 0.0552, 0.2806, 0.1013], ["H", "4a", 0.0601, -0.0181, 0.0737], ["H", "4a", 0.0984, 0.2656, 0.4546], ["H", "4a", 0.1506, 0.4957, 0.8661], ["H", "4a", 0.1953, 0.8488, 0.1313], ["H", "4a", 0.196, 0.553, 0.3338], ["N", "4a", 0.0765, 0.1455, 0.0233], ["Br", "4a", 0.0285, 0.6428, 0.2067], ["Cl", "4a", 0.1271, 0.8367, 0.6338]], "relaxed_in": "r²SCAN+rVV10", "starting_structure": "a measured one from the Crystallography Open Database"}, "values": {"sites": {"C1": {"Vzz_1e21_V_per_m2": -3.13, "asymmetry": 0.57}, "C2": {"Vzz_1e21_V_per_m2": 2.76, "asymmetry": 0.3}, "C3": {"Vzz_1e21_V_per_m2": 2.65, "asymmetry": 0.23}, "C4": {"Vzz_1e21_V_per_m2": -3.49, "asymmetry": 0.66}, "C5": {"Vzz_1e21_V_per_m2": 2.13, "asymmetry": 0.16}, "C6": {"Vzz_1e21_V_per_m2": 3.24, "asymmetry": 0.05}, "H1": {"Vzz_1e21_V_per_m2": 2.57, "asymmetry": 0.05, "isotope": "2H", "quadrupole_coupling_size_MHz": 0.178, "highest_NQR_line_MHz": 0.135}, "H2": {"Vzz_1e21_V_per_m2": 2.52, "asymmetry": 0.04, "isotope": "2H", "quadrupole_coupling_size_MHz": 0.174, "highest_NQR_line_MHz": 0.132}, "H3": {"Vzz_1e21_V_per_m2": 2.52, "asymmetry": 0.05, "isotope": "2H", "quadrupole_coupling_size_MHz": 0.174, "highest_NQR_line_MHz": 0.133}, "H4": {"Vzz_1e21_V_per_m2": 2.82, "asymmetry": 0.06, "isotope": "2H", "quadrupole_coupling_size_MHz": 0.195, "highest_NQR_line_MHz": 0.149}, "H5": {"Vzz_1e21_V_per_m2": 2.86, "asymmetry": 0.08, "isotope": "2H", "quadrupole_coupling_size_MHz": 0.198, "highest_NQR_line_MHz": 0.152}, "H6": {"Vzz_1e21_V_per_m2": 2.83, "asymmetry": 0.08, "isotope": "2H", "quadrupole_coupling_size_MHz": 0.196, "highest_NQR_line_MHz": 0.151}, "H7": {"Vzz_1e21_V_per_m2": 2.87, "asymmetry": 0.05, "isotope": "2H", "quadrupole_coupling_size_MHz": 0.199, "highest_NQR_line_MHz": 0.151}, "N": {"Vzz_1e21_V_per_m2": 2.35, "asymmetry": 0.14, "isotope": "14N", "quadrupole_coupling_size_MHz": 1.16, "highest_NQR_line_MHz": 0.913}, "Br": {"Vzz_1e21_V_per_m2": -8.99, "asymmetry": 0.76, "isotope": "79Br", "quadrupole_coupling_size_MHz": 67.1, "highest_NQR_line_MHz": 36.6}, "Cl": {"Vzz_1e21_V_per_m2": 35.1, "asymmetry": 0.1, "Vzz_axis": "towards a neighbouring C", "isotope": "35Cl", "quadrupole_coupling_size_MHz": 69.3, "highest_NQR_line_MHz": 34.7}}}, "ground_state": {"method": "r²SCAN+rVV10", "program": "dft", "energy_above_hull_meV_per_atom": 165, "magnetic_order": "none"}, "notes_on_the_results": {"notes": ["Among the atoms of Cl, Vzz lies along 4 different directions.", "By Löwdin's projections, Cl's p orbital along the axis of Vzz holds 1.27 electrons, and the two across it 1.94 each on average. These counts move charge from anions to cations, so they compare only between sites with like neighbours, and to about 0.03 electron. In our tests such counts followed large changes of a gradient, but not always those of about 10%."]}, "run_times": {"this_property": ["r²SCAN+rVV10 single point with electric field gradients (64 atoms, 60 k-points): 20 s on 16 vCPUs (AMD EPYC).", "r²SCAN+rVV10 single point (64 atoms, 60 k-points): 65 s on 16 vCPUs (Intel Xeon).", "Together these used 23 vCPU-minutes."]}}